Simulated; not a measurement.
{"material": "YGa₆ on BeTe(001)", "family": "metallic compounds on III–V and II–VI semiconductors", "design": {"semiconductor": "BeTe", "face": "(001)", "contact": "YGa6"}, "name": "YGa₆ on BeTe(001)", "semiconductor": "BeTe", "semiconductor_face": "(001)", "contact": "YGa6", "contact_structure": "relaxed from COD 1523759", "contact_space_group": "P4/nbm", "spin": "none, so any magnetic order is left out", "terminating_element": null, "segregated_element": null, "method": "Periodic cells of alternating semiconductor and contact, each with two interfaces and its own orientation of the contact, which takes the strain. The learned potential PET-MAD chose each cell's endings and arrangement. Our DFT code then relaxed all but the semiconductor's middle in r²SCAN (PAW, 480 eV). A barrier joins r²SCAN's Fermi level to the bulk's HSE06 band edges through the electrostatic potential in that middle, with spin–orbit coupling in the valence edge. It and the interface energy are means of the cell's two interfaces. The interface energy is against the bulk semiconductor and the strained contact, whose strain energy is the learned potential's, at the chemical potentials given, which are in the middle of any range that is left free, and against the pure element for any added atoms. That with no reservoir has each cell at the potentials that favour it least, of those that the two crystals allow. A relaxation has settled once its forces are under 0.12 eV/Å and the next step promises under 0.03 eV, or once they are under 0.35 eV/Å and two steps have gained under 0.03 eV.", "check_against_measurements": {"summary": "This method failed its comparison with measurements on such contacts. Against 47 published barriers of cleanly laid contacts on III–V crystals, nearly all pure metals and two on an antimony-covered face, it was 0.30 eV off (root mean square), and 0.19 eV too low on average. The difference between two contacts on one crystal was 0.22 eV off, which is worse than the 0.17 eV of predicting none, though the difference between two semiconductors under one metal did beat that. These compounds, the ordered alloys and interface energies are unchecked. So these values are this method's, and aren't known to be a real contact's.", "properties": {}}, "notes": ["every interface is clean and at 0 K; the search lets the outer 3 to 4 Å of each crystal mix, which for a reactive metal can take up most or all of the contact, as that may be only 11 Å thick", "the search is short and can miss the lowest arrangement, and the barriers have no image lowering or band bending", "the k-mesh is shifted to leave out the zone's centre, so states at a band's very edge aren't sampled; a negative barrier means that the Fermi level lies in the band, and its size is rough", "VASP supplied the band edges' small steps from the k-mesh to the true extrema, and the spin–orbit shift", "the comparison with measurements above has no II–VI crystal; in a separate one, electron barriers on ZnS, ZnTe and CdTe were nearly 0.4 eV too low"], "caution": "Some of these results are doubtful; see the notes after them.", "electron_barrier_eV": 1.66, "hole_barrier_eV": 0.75, "hse06_band_gap_eV": 2.41, "interface_energy_J_per_m2": -0.41, "interface_energy_with_no_reservoir_J_per_m2": 0.51, "values_are": "means over the cells", "cells_without_a_result": 0, "barrier_standard_error_eV": 0.47, "barrier_standard_error_is": "from these cells' scatter", "chemical_potentials_against_the_elements_eV": {"Be": -0.47, "Te": -0.47, "Y": -1.23, "Ga": -0.2}, "cells": [{"contact_face": "(001)", "contact_strains_percent": [-4.6, -4.6], "area_angstrom2": 64.1, "formula": "Be32Ga48Te36Y12", "electron_barrier_eV": 2.13, "hole_barrier_eV": 0.28, "interface_energy_J_per_m2": -0.54, "k_mesh": [4, 4, 1], "largest_force_eV_per_angstrom": 0.051, "relaxation_settled": true, "thickest_mixed_layer_angstrom": 0.0, "contact_atoms": 60, "contact_atoms_over_3.6_angstrom_from_the_semiconductors": 52, "structure_from_the_learned_potential": {"lattice_angstrom": [[8.005, 0.0, 0.0], [0.0, 8.005, 0.0], [-2.007, -2.001, 42.616]], "species": ["Ga", "Ga", "Ga", "Ga", "Ga", "Ga", "Ga", "Ga", "Ga", "Ga", "Ga", "Ga", "Y", "Y", "Y", "Y", "Te", "Te", "Te", "Te", "Be", "Be", "Be", "Be", "Te", "Te", "Te", "Te", "Be", "Be", "Be", "Be", "Te", "Te", "Te", "Te", "Be", "Be", "Be", "Be", "Te", "Te", "Te", "Te", "Be", "Be", "Be", "Be", "Te", "Te", "Te", "Te", "Be", "Be", "Be", "Be", "Te", "Te", "Te", "Te", "Be", "Be", "Be", "Be", "Te", "Te", "Te", "Te", "Be", "Be", "Be", "Be", "Te", "Te", "Te", "Te", "Be", "Be", "Be", "Be", "Te", "Te", "Te", "Te", "Y", "Y", "Y", "Y", "Ga", "Ga", "Ga", "Ga", "Ga", "Ga", "Ga", "Ga", "Ga", "Ga", "Ga", "Ga", "Ga", "Ga", "Ga", "Ga", "Ga", "Ga", "Ga", "Ga", "Ga", "Ga", "Ga", "Ga", "Y", "Y", "Y", "Y", "Ga", "Ga", "Ga", "Ga", "Ga", "Ga", "Ga", "Ga", "Ga", "Ga", "Ga", "Ga"], "cartesian_positions_angstrom": [[6.076, 8.001, -16.197], [2.073, 3.999, -16.197], [1.948, 8.003, -16.2], [5.951, 4.0, -16.2], [4.012, 1.923, -16.201], [0.01, 5.925, -16.201], [0.009, 2.058, -16.199], [4.011, 6.061, -16.199], [6.015, 2.004, -14.546], [2.014, 2.001, -14.546], [6.017, 6.003, -14.546], [2.012, 6.006, -14.546], [4.015, 4.004, -13.652], [0.013, 8.006, -13.652], [0.014, 4.003, -13.652], [4.017, 8.005, -13.652], [0.004, 2.004, -11.31], [4.006, 2.002, -11.31], [4.006, 6.006, -11.31], [8.009, 6.004, -11.31], [6.006, 2.004, -9.922], [2.003, 6.006, -9.922], [2.003, 2.004, -9.922], [6.006, 6.006, -9.922], [6.006, 4.004, -8.491], [2.003, 8.006, -8.491], [2.004, 4.004, -8.491], [6.006, 0.002, -8.491], [4.004, 4.004, -7.08], [4.004, 0.002, -7.08], [8.006, 0.002, -7.08], [8.006, 4.004, -7.08], [4.003, 6.004, -5.658], [4.004, 2.002, -5.658], [0.001, 6.004, -5.658], [0.001, 2.002, -5.658], [6.004, 2.001, -4.245], [6.004, 6.004, -4.245], [2.001, 2.001, -4.245], [2.001, 6.004, -4.245], [6.004, 4.002, -2.83], [6.004, 8.005, -2.83], [2.001, 4.002, -2.83], [2.001, 8.005, -2.83], [0.0, 0.0, -1.415], [0.0, 4.002, -1.415], [4.002, 0.0, -1.415], [4.002, 4.002, -1.415], [0.0, 2.001, 0.0], [0.0, 6.004, 0.0], [4.002, 2.001, 0.0], [4.002, 6.004, 0.0], [2.001, 6.004, 1.415], [2.001, 2.001, 1.415], [6.004, 6.004, 1.415], [6.004, 2.001, 1.415], [2.001, 8.005, 2.83], [2.001, 4.002, 2.83], [6.004, 8.005, 2.83], [6.004, 4.002, 2.83], [4.002, 4.002, 4.245], [4.002, 0.0, 4.245], [8.005, 4.002, 4.245], [8.005, 0.0, 4.245], [4.0, 6.002, 5.657], [4.002, 2.0, 5.657], [-0.001, 6.002, 5.657], [-0.003, 2.0, 5.657], [1.999, 6.003, 7.081], [6.001, 2.001, 7.081], [6.001, 6.003, 7.08], [1.998, 2.0, 7.079], [1.998, 3.999, 8.488], [6.0, 4.001, 8.49], [1.998, 8.004, 8.49], [6.0, -0.003, 8.49], [3.998, 4.0, 9.92], [8.0, -0.003, 9.921], [8.001, 4.0, 9.921], [3.998, -0.003, 9.921], [3.997, 1.997, 11.308], [7.997, 1.997, 11.308], [8.0, 5.999, 11.308], [3.994, 5.999, 11.308], [1.999, 6.001, 13.646], [6.001, 1.998, 13.646], [1.999, 1.997, 13.645], [6.002, 5.999, 13.645], [3.999, 3.999, 14.528], [4.001, -0.004, 14.529], [-0.001, 3.998, 14.529], [8.002, -0.003, 14.528], [3.917, 5.998, 16.189], [7.92, 1.996, 16.189], [6.0, 4.071, 16.184], [4.072, 1.997, 16.185], [1.998, 0.069, 16.184], [0.069, 6.0, 16.186], [1.998, 3.924, 16.187], [6.0, -0.079, 16.187], [5.999, 4.585, 18.607], [1.996, 0.582, 18.607], [3.406, 5.997, 18.608], [7.408, 1.994, 18.608], [2.0, 3.398, 18.605], [6.002, 7.401, 18.605], [4.592, 1.993, 18.606], [0.59, 5.995, 18.606], [8.003, 3.997, 20.084], [4.001, 8.0, 20.084], [3.997, 3.995, 20.086], [-0.005, 7.998, 20.086], [2.0, 5.999, 21.305], [6.002, 1.997, 21.305], [1.999, 1.992, 21.304], [6.002, 5.994, 21.304], [8.008, 4.0, 22.513], [4.006, 8.002, 22.513], [3.994, 4.0, 22.515], [-0.008, 8.002, 22.515], [4.58, 6.004, 23.997], [0.577, 2.002, 23.997], [1.999, 4.59, 24.002], [6.001, 0.588, 24.002], [6.001, 3.429, 23.991], [1.998, 7.432, 23.991], [3.415, 2.0, 23.999], [7.418, 6.002, 23.999]]}, "structure_relaxed_in_r2scan": {"lattice_angstrom": [[8.005, 0.0, 0.0], [0.0, 8.005, 0.0], [-2.012, -2.006, 42.829]], "species": ["Ga", "Ga", "Ga", "Ga", "Ga", "Ga", "Ga", "Ga", "Ga", "Ga", "Ga", "Ga", "Y", "Y", "Y", "Y", "Te", "Te", "Te", "Te", "Be", "Be", "Be", "Be", "Te", "Te", "Te", "Te", "Be", "Be", "Be", "Be", "Te", "Te", "Te", "Te", "Be", "Be", "Be", "Be", "Te", "Te", "Te", "Te", "Be", "Be", "Be", "Be", "Te", "Te", "Te", "Te", "Be", "Be", "Be", "Be", "Te", "Te", "Te", "Te", "Be", "Be", "Be", "Be", "Te", "Te", "Te", "Te", "Be", "Be", "Be", "Be", "Te", "Te", "Te", "Te", "Be", "Be", "Be", "Be", "Te", "Te", "Te", "Te", "Y", "Y", "Y", "Y", "Ga", "Ga", "Ga", "Ga", "Ga", "Ga", "Ga", "Ga", "Ga", "Ga", "Ga", "Ga", "Ga", "Ga", "Ga", "Ga", "Ga", "Ga", "Ga", "Ga", "Ga", "Ga", "Ga", "Ga", "Y", "Y", "Y", "Y", "Ga", "Ga", "Ga", "Ga", "Ga", "Ga", "Ga", "Ga", "Ga", "Ga", "Ga", "Ga"], "cartesian_positions_angstrom": [[6.137, 8.004, -16.229], [2.135, 4.001, -16.229], [1.888, 8.004, -16.229], [5.891, 4.002, -16.229], [4.011, 1.88, -16.204], [0.009, 5.883, -16.204], [0.009, 2.112, -16.205], [4.011, 6.114, -16.205], [6.012, 2.002, -14.56], [2.009, 2.001, -14.56], [6.011, 6.004, -14.56], [2.009, 6.004, -14.56], [4.01, 4.003, -13.646], [0.008, 8.005, -13.646], [0.008, 4.002, -13.648], [4.011, 8.005, -13.648], [0.004, 2.002, -11.319], [4.006, 2.001, -11.319], [4.006, 6.004, -11.319], [8.009, 6.003, -11.319], [6.007, 2.002, -9.908], [2.005, 6.004, -9.908], [2.005, 2.002, -9.908], [6.007, 6.004, -9.908], [6.006, 4.003, -8.493], [2.004, 8.005, -8.493], [2.003, 4.003, -8.493], [6.006, 0.0, -8.493], [4.004, 4.003, -7.079], [4.004, 0.0, -7.078], [8.007, 0.0, -7.079], [8.007, 4.003, -7.078], [4.003, 6.004, -5.662], [4.003, 2.002, -5.662], [0.0, 6.004, -5.662], [0.0, 2.001, -5.662], [6.004, 2.001, -4.245], [6.004, 6.004, -4.245], [2.001, 2.001, -4.245], [2.001, 6.004, -4.245], [6.004, 4.002, -2.83], [6.004, 8.005, -2.83], [2.001, 4.002, -2.83], [2.001, 8.005, -2.83], [0.0, 0.0, -1.415], [0.0, 4.002, -1.415], [4.002, 0.0, -1.415], [4.002, 4.002, -1.415], [0.0, 2.001, 0.0], [0.0, 6.004, 0.0], [4.002, 2.001, 0.0], [4.002, 6.004, 0.0], [2.001, 6.004, 1.415], [2.001, 2.001, 1.415], [6.004, 6.004, 1.415], [6.004, 2.001, 1.415], [2.001, 8.005, 2.83], [2.001, 4.002, 2.83], [6.004, 8.005, 2.83], [6.004, 4.002, 2.83], [4.002, 4.002, 4.245], [4.002, 0.0, 4.245], [8.005, 4.002, 4.245], [8.005, 0.0, 4.245], [4.002, 6.003, 5.654], [4.001, 2.001, 5.654], [-0.001, 6.003, 5.654], [-0.0, 2.001, 5.654], [2.0, 6.002, 7.062], [6.002, 2.0, 7.061], [6.002, 6.002, 7.062], [2.0, 2.0, 7.063], [2.0, 4.001, 8.47], [6.002, 4.0, 8.468], [1.999, 8.003, 8.469], [6.002, -0.001, 8.469], [4.001, 4.001, 9.877], [8.003, -0.002, 9.877], [8.002, 4.001, 9.877], [4.001, -0.002, 9.877], [4.001, 1.999, 11.28], [8.001, 1.999, 11.28], [8.003, 6.002, 11.28], [3.999, 6.002, 11.28], [1.998, 5.999, 13.602], [6.001, 1.997, 13.602], [1.998, 1.997, 13.599], [6.001, 6.0, 13.599], [4.0, 3.998, 14.508], [4.0, -0.005, 14.508], [-0.003, 3.998, 14.508], [8.002, -0.004, 14.508], [3.892, 5.999, 16.154], [7.894, 1.997, 16.154], [6.001, 4.112, 16.175], [4.104, 1.997, 16.153], [1.998, 0.109, 16.175], [0.102, 5.999, 16.153], [1.998, 3.888, 16.175], [6.001, -0.114, 16.175], [6.0, 4.544, 18.615], [1.997, 0.542, 18.615], [3.441, 6.0, 18.599], [7.443, 1.997, 18.599], [1.999, 3.451, 18.614], [6.001, 7.453, 18.614], [4.557, 1.997, 18.598], [0.555, 5.999, 18.598], [8.002, 3.998, 20.15], [3.999, 8.0, 20.15], [4.0, 3.997, 20.151], [-0.002, 8.0, 20.151], [1.999, 5.998, 21.393], [6.002, 1.996, 21.393], [1.998, 1.996, 21.391], [6.001, 5.999, 21.391], [8.004, 3.998, 22.608], [4.001, 8.0, 22.608], [3.999, 3.996, 22.609], [-0.004, 7.999, 22.609], [4.511, 5.999, 24.15], [0.509, 1.997, 24.15], [1.998, 4.53, 24.172], [6.0, 0.528, 24.172], [6.0, 3.479, 24.167], [1.998, 7.481, 24.167], [3.482, 1.996, 24.151], [7.484, 5.999, 24.151]]}}, {"contact_face": "(110)", "contact_strains_percent": [6.6, -4.6], "area_angstrom2": 64.1, "formula": "Be32Ga36Te36Y11", "electron_barrier_eV": 1.2, "hole_barrier_eV": 1.21, "interface_energy_J_per_m2": -0.29, "rough_electron_barriers_at_the_semiconductors_upper_and_lower_faces_from_the_field_in_its_middle_eV": [0.95, 1.44], "k_mesh": [4, 4, 1], "largest_force_eV_per_angstrom": 0.047, "relaxation_settled": true, "thickest_mixed_layer_angstrom": 0.0, "contact_atoms": 47, "contact_atoms_over_3.6_angstrom_from_the_semiconductors": 39, "structure_from_the_learned_potential": {"lattice_angstrom": [[8.005, 0.0, 0.0], [0.0, 8.005, 0.0], [3.86, -2.093, 40.028]], "species": ["Ga", "Ga", "Ga", "Ga", "Ga", "Ga", "Ga", "Ga", "Y", "Y", "Y", "Te", "Te", "Te", "Te", "Be", "Be", "Be", "Be", "Te", "Te", "Te", "Te", "Be", "Be", "Be", "Be", "Te", "Te", "Te", "Te", "Be", "Be", "Be", "Be", "Te", "Te", "Te", "Te", "Be", "Be", "Be", "Be", "Te", "Te", "Te", "Te", "Be", "Be", "Be", "Be", "Te", "Te", "Te", "Te", "Be", "Be", "Be", "Be", "Te", "Te", "Te", "Te", "Be", "Be", "Be", "Be", "Te", "Te", "Te", "Te", "Be", "Be", "Be", "Be", "Te", "Te", "Te", "Te", "Y", "Y", "Y", "Y", "Ga", "Ga", "Ga", "Ga", "Ga", "Ga", "Ga", "Ga", "Ga", "Ga", "Ga", "Ga", "Ga", "Y", "Ga", "Ga", "Ga", "Y", "Ga", "Ga", "Ga", "Ga", "Ga", "Ga", "Ga", "Ga", "Ga", "Y", "Ga", "Ga", "Ga", "Y"], "cartesian_positions_angstrom": [[0.8, 4.035, -15.249], [3.42, 0.13, -15.474], [4.987, 2.054, -15.271], [4.84, 6.036, -15.069], [7.332, 6.055, -15.018], [0.796, 0.085, -15.504], [7.413, 2.041, -14.821], [3.41, 3.889, -14.8], [2.086, 6.221, -13.52], [6.013, 8.023, -12.96], [5.965, 4.012, -12.96], [4.072, 1.973, -11.453], [7.897, 1.995, -11.41], [7.937, 5.994, -11.336], [4.115, 5.998, -11.276], [1.996, 1.989, -10.056], [2.004, 6.001, -9.88], [5.982, 1.999, -9.909], [6.04, 6.026, -9.74], [2.006, 3.966, -8.563], [2.002, 0.024, -8.549], [6.011, 0.034, -8.426], [6.006, 3.984, -8.446], [3.985, 0.004, -7.066], [0.021, 3.995, -7.076], [0.024, 0.01, -7.06], [3.985, 4.001, -7.075], [3.988, 6.001, -5.668], [3.992, 2.004, -5.662], [0.015, 5.999, -5.67], [0.014, 2.006, -5.657], [6.004, 2.001, -4.245], [6.004, 6.004, -4.245], [2.001, 2.001, -4.245], [2.001, 6.004, -4.245], [6.004, 4.002, -2.83], [6.004, 8.005, -2.83], [2.001, 4.002, -2.83], [2.001, 8.005, -2.83], [0.0, 0.0, -1.415], [0.0, 4.002, -1.415], [4.002, 0.0, -1.415], [4.002, 4.002, -1.415], [0.0, 2.001, 0.0], [0.0, 6.004, 0.0], [4.002, 2.001, 0.0], [4.002, 6.004, 0.0], [2.001, 6.004, 1.415], [2.001, 2.001, 1.415], [6.004, 6.004, 1.415], [6.004, 2.001, 1.415], [2.001, 8.005, 2.83], [2.001, 4.002, 2.83], [6.004, 8.005, 2.83], [6.004, 4.002, 2.83], [4.002, 4.002, 4.245], [4.002, 0.0, 4.245], [8.005, 4.002, 4.245], [8.005, 0.0, 4.245], [4.012, 6.002, 5.668], [4.009, 2.0, 5.668], [-0.012, 6.003, 5.669], [-0.011, 2.0, 5.67], [1.999, 6.003, 7.041], [1.998, 2.001, 7.043], [6.0, 2.002, 7.089], [6.0, 6.004, 7.09], [1.998, 4.002, 8.451], [1.997, -0.002, 8.452], [5.998, -0.001, 8.536], [5.998, 4.001, 8.536], [3.952, 8.0, 9.885], [3.952, 4.003, 9.885], [0.039, 4.001, 9.88], [0.039, 0.0, 9.881], [3.863, 1.998, 11.356], [3.858, 5.999, 11.365], [0.13, 1.999, 11.355], [0.127, 6.0, 11.355], [5.998, -0.003, 12.473], [5.998, 3.999, 12.477], [1.997, 2.001, 13.976], [1.971, 6.002, 13.989], [4.186, 4.001, 14.846], [4.184, 8.001, 14.84], [6.008, 6.002, 14.771], [5.982, 1.996, 14.779], [7.8, 3.982, 14.874], [7.804, 0.023, 14.863], [1.999, 3.979, 16.468], [4.138, 1.99, 16.643], [1.996, 8.02, 16.464], [7.905, 6.011, 16.594], [4.112, 6.004, 16.577], [7.813, 1.997, 16.669], [4.7, 4.04, 18.277], [2.057, 6.002, 18.71], [4.704, -0.043, 18.297], [7.309, 7.928, 18.291], [7.307, 4.08, 18.274], [1.99, 1.988, 18.74], [4.769, 5.984, 20.565], [7.267, 2.027, 20.574], [0.665, 4.108, 20.58], [3.218, 7.996, 20.676], [0.655, 7.915, 20.605], [3.216, 3.984, 20.637], [4.767, 1.988, 20.486], [7.111, 6.025, 21.445], [4.612, 8.055, 22.82], [1.961, 2.002, 22.732], [4.645, 3.876, 22.774], [7.244, 3.696, 22.839], [7.145, 0.453, 22.79], [1.995, 5.959, 22.745]]}, "structure_relaxed_in_r2scan": {"lattice_angstrom": [[8.005, 0.0, 0.0], [0.0, 8.005, 0.0], [3.784, -2.023, 40.179]], "species": ["Ga", "Ga", "Ga", "Ga", "Ga", "Ga", "Ga", "Ga", "Y", "Y", "Y", "Te", "Te", "Te", "Te", "Be", "Be", "Be", "Be", "Te", "Te", "Te", "Te", "Be", "Be", "Be", "Be", "Te", "Te", "Te", "Te", "Be", "Be", "Be", "Be", "Te", "Te", "Te", "Te", "Be", "Be", "Be", "Be", "Te", "Te", "Te", "Te", "Be", "Be", "Be", "Be", "Te", "Te", "Te", "Te", "Be", "Be", "Be", "Be", "Te", "Te", "Te", "Te", "Be", "Be", "Be", "Be", "Te", "Te", "Te", "Te", "Be", "Be", "Be", "Be", "Te", "Te", "Te", "Te", "Y", "Y", "Y", "Y", "Ga", "Ga", "Ga", "Ga", "Ga", "Ga", "Ga", "Ga", "Ga", "Ga", "Ga", "Ga", "Ga", "Y", "Ga", "Ga", "Ga", "Y", "Ga", "Ga", "Ga", "Ga", "Ga", "Ga", "Ga", "Ga", "Ga", "Y", "Ga", "Ga", "Ga", "Y"], "cartesian_positions_angstrom": [[0.816, 3.997, -15.508], [3.434, 0.152, -14.86], [4.947, 2.024, -15.295], [4.817, 6.012, -15.223], [7.301, 6.037, -15.064], [0.83, 0.055, -15.533], [7.4, 2.018, -14.959], [3.42, 3.874, -14.813], [2.002, 6.024, -13.54], [5.932, 8.04, -13.006], [5.934, 4.003, -13.004], [4.091, 2.018, -11.412], [7.881, 2.017, -11.429], [7.911, 6.017, -11.323], [4.118, 6.02, -11.31], [1.983, 2.012, -10.076], [2.0, 6.015, -9.912], [5.996, 2.007, -9.901], [6.012, 6.013, -9.748], [2.001, 3.986, -8.56], [2.001, 0.037, -8.556], [6.009, 0.029, -8.426], [6.008, 3.986, -8.431], [3.983, 0.009, -7.08], [0.024, 4.005, -7.08], [0.024, 0.01, -7.076], [3.983, 4.005, -7.083], [3.988, 6.008, -5.663], [3.991, 2.007, -5.657], [0.015, 6.008, -5.661], [0.014, 2.007, -5.655], [6.004, 2.001, -4.245], [6.004, 6.004, -4.245], [2.001, 2.001, -4.245], [2.001, 6.004, -4.245], [6.004, 4.002, -2.83], [6.004, 8.005, -2.83], [2.001, 4.002, -2.83], [2.001, 8.005, -2.83], [0.0, 0.0, -1.415], [0.0, 4.002, -1.415], [4.002, 0.0, -1.415], [4.002, 4.002, -1.415], [0.0, 2.001, 0.0], [0.0, 6.004, 0.0], [4.002, 2.001, 0.0], [4.002, 6.004, 0.0], [2.001, 6.004, 1.415], [2.001, 2.001, 1.415], [6.004, 6.004, 1.415], [6.004, 2.001, 1.415], [2.001, 8.005, 2.83], [2.001, 4.002, 2.83], [6.004, 8.005, 2.83], [6.004, 4.002, 2.83], [4.002, 4.002, 4.245], [4.002, 0.0, 4.245], [8.005, 4.002, 4.245], [8.005, 0.0, 4.245], [4.013, 6.004, 5.66], [4.013, 2.001, 5.661], [-0.004, 6.004, 5.66], [-0.004, 2.001, 5.66], [2.005, 6.003, 7.052], [2.005, 2.0, 7.053], [6.008, 2.0, 7.084], [6.008, 6.003, 7.084], [2.005, 4.002, 8.455], [2.006, -0.002, 8.456], [6.008, -0.001, 8.512], [6.007, 4.002, 8.509], [3.971, 8.001, 9.889], [3.97, 4.003, 9.887], [0.042, 4.003, 9.883], [0.044, -0.003, 9.885], [3.884, 2.001, 11.354], [3.882, 6.001, 11.358], [0.131, 2.001, 11.352], [0.132, 6.001, 11.353], [6.014, -0.001, 12.501], [6.012, 4.0, 12.507], [2.0, 1.996, 14.035], [1.995, 6.005, 14.052], [4.199, 3.996, 14.841], [4.195, 8.005, 14.829], [5.992, 6.004, 14.753], [5.995, 1.996, 14.756], [7.79, 3.998, 14.942], [7.793, 0.001, 14.926], [2.075, 3.993, 16.595], [4.132, 1.992, 16.644], [2.071, 8.007, 16.587], [7.857, 6.007, 16.674], [4.133, 6.008, 16.636], [7.852, 1.997, 16.682], [4.669, 4.005, 18.342], [2.022, 6.005, 18.79], [4.67, -0.005, 18.34], [7.348, 8.002, 18.288], [7.354, 4.005, 18.29], [2.014, 1.994, 18.795], [4.772, 6.003, 20.413], [7.156, 2.008, 21.155], [0.644, 4.003, 20.603], [3.216, 8.003, 20.761], [0.626, 8.004, 20.602], [3.225, 3.996, 20.746], [4.78, 1.994, 20.384], [7.164, 6.0, 21.112], [4.59, 8.021, 22.885], [1.856, 1.992, 22.842], [4.592, 3.992, 22.895], [7.171, 4.022, 22.899], [7.153, -0.009, 22.898], [1.856, 6.012, 22.848]]}}], "notes_on_the_results": {"notes": ["in cells 1 and 2 the two interfaces together are rich in the semiconductor's anions, as the search could choose among a face's endings and add atoms; a real contact with fewer to draw on could have another barrier", "a negative interface energy may mean that the two crystals gain by reacting, or may come from where a free chemical potential was put in its range. The barrier is that of the arrangements found, and another search could give a different one", "the search could add or remove atoms at the chemical potentials given, as if from a reservoir, and the interface energy includes what that gained; had the two crystals been their only source, with pure elements left over, the same cells would give 0.51 J/m², or less if those elements reacted in turn"]}, "run_times": ["structure search with the learned potential PET-MAD, 5 runs (115 to 173 atoms): 423 to 724 s each on 16 vCPUs (AMD EPYC, Intel Xeon).", "r²SCAN relaxation in our DFT code, 2 runs (115 to 128 atoms): 192 to 203 s each on 16 vCPUs (Intel Xeon).", "r²SCAN single point in our DFT code (128 atoms): 636 s on 16 vCPUs (AMD EPYC).", "r²SCAN single point in our DFT code (115 atoms): 143 s on 16 vCPUs (AMD EPYC)."]}